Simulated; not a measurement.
{"material": "amorphous Sc₀.₉Lu₀.₁O₁.₅ on monolayer WS₂", "family": "amorphous insulators on monolayer channels", "design": {"channel": "WS2", "host": "Sc", "guest": "Lu", "share": 0.1, "nitrogen": 0}, "what": "one cell of amorphous Sc₀.₉Lu₀.₁O₁.₅", "formula": "Lu4Sc38O63", "method": "Quenched from the melt with the learned potential PET-MAD, which also gave the vibrations, and relaxed with its cell in r²SCAN (our DFT code). The gap with vibrations is from one snapshot, so its difference from the gap at rest is noisy. A gap is at Γ. It passes over one filled level for every 20 anions, and up to as many empty ones that are spread over fewer than ten atoms. Our DFT code is version 0.2.0, and VASP is version 6.6.1, in our patched build r10. PET-MAD gives forces in two ways, as the gradient of its energy and by a quicker direct prediction, which needn't agree with it. This cell was quenched with the gradient, and the glasses in the method's own check against measurements with the direct forces. The optical permittivity is from r²SCAN in VASP.", "check_against_measurements": {"summary": "This method failed its check, against 20 barriers for holes by photoemission on MoS₂ and WS₂ of one or more layers. A change of insulator was 1.31 eV off (root mean square), where 0.5 was allowed and predicting no change gives 1.28. The values were 1.0 eV off, and the worst, one each of TiO₂ and ZnO, 2.5 eV. Three changes of channel on silica were 0.95 eV off, against 0.57. Six conduction edges by internal photoemission were from 0.4 eV too low to 1.4 eV too high. These figures are from before hydrogen was tethered to the anions in the melt. The channel's gap, which the barrier for electrons subtracts, is unchecked, as are the density, the permittivity and the bonds.", "properties": {}}, "caveats": ["By our own rule, a cell is partly crystallised if its cations' strongest Bragg peak is over half a perfect crystal's. Glassy ones have 0.15 to 0.4 of it, and some lie between.", "The hybrid's gaps of these glasses can miss those of real films by about 2 eV either way. Silica's is 9.9 eV against a measured 8.9 (Afanas'ev and Stesmans, 2000)."], "quench_ps": 14.4, "partly_crystallised": false, "density_g_cm3": 4.431, "optical_permittivity_zz": 4.222, "gap_ev": {"r2scan": 4.196, "hse06": 5.441, "dielectric_dependent_pbe0": 6.072, "dielectric_dependent_pbe0_with_vibrations": 5.821}, "cations": {"Lu": {"anions_around": 7.25, "median_bond_angstrom": 2.266}, "Sc": {"anions_around": 5.842, "median_bond_angstrom": 2.108}}, "largest_force_left_ev_angstrom": 0.02, "structure_from_learned_potential": {"lattice_angstrom": [[10.87, 0.0, 0.0], [0.0, 10.87, 0.0], [0.0, 0.0, 10.87]], "sites_fractional": [["O", 0.5126, 0.728, 0.6054], ["Sc", 0.5761, 0.2535, 0.0717], ["O", 0.6439, 0.1108, 0.9591], ["O", 0.2768, 0.0169, 0.2313], ["O", 0.0125, 0.6601, 0.5526], ["O", 0.4962, 0.8644, 0.3545], ["Sc", 0.6042, 0.008, 0.371], ["Sc", 0.8476, 0.1915, 0.3145], ["Sc", 0.363, 0.1789, 0.2968], ["Sc", 0.4351, 0.5552, 0.1786], ["Sc", 0.1933, 0.6931, 0.2122], ["Sc", 0.1418, 0.5323, 0.6011], ["Sc", 0.6286, 0.4064, 0.3626], ["O", 0.4166, 0.2243, 0.9308], ["O", 0.3628, 0.7361, 0.1453], ["O", 0.1003, 0.0252, 0.6183], ["Sc", 0.655, 0.8811, 0.6826], ["O", 0.158, 0.2592, 0.9076], ["O", 0.7996, 0.7436, 0.3338], ["Sc", 0.9272, 0.8836, 0.9104], ["O", 0.1723, 0.4089, 0.4312], ["O", 0.4433, 0.3459, 0.3411], ["Sc", 0.8127, 0.1384, 0.8593], ["Lu", 0.0065, 0.3663, 0.8323], ["O", 0.937, 0.195, 0.4838], ["O", 0.5923, 0.852, 0.1166], ["O", 0.5632, 0.6225, 0.0396], ["O", 0.0405, 0.813, 0.767], ["O", 0.7945, 0.4932, 0.46], ["Sc", 0.3921, 0.6209, 0.7235], ["Sc", 0.9077, 0.0358, 0.5964], ["Sc", 0.6811, 0.7008, 0.1942], ["O", 0.7614, 0.0251, 0.2663], ["Sc", 0.8441, 0.3858, 0.0915], ["O", 0.2872, 0.9849, 0.7764], ["O", 0.3729, 0.9289, 0.9978], ["O", 0.1148, 0.7331, 0.0279], ["O", 0.7119, 0.0062, 0.533], ["Sc", 0.1194, 0.4114, 0.2479], ["O", 0.46, 0.3848, 0.1094], ["Sc", 0.3416, 0.3226, 0.7696], ["O", 0.2286, 0.1484, 0.4271], ["Sc", 0.6586, 0.5956, 0.6052], ["Sc", 0.9115, 0.6224, 0.4014], ["O", 0.0882, 0.8241, 0.2773], ["Sc", 0.1343, 0.1034, 0.7887], ["O", 0.8513, 0.8243, 0.1081], ["Lu", 0.0486, 0.1503, 0.0786], ["O", 0.3221, 0.7095, 0.8711], ["O", 0.018, 0.3863, 0.6227], ["Lu", 0.3294, 0.0514, 0.5834], ["O", 0.8202, 0.9679, 0.7664], ["O", 0.5006, 0.2784, 0.6954], ["Sc", 0.2198, 0.8671, 0.908], ["O", 0.7864, 0.566, 0.1075], ["O", 0.9985, 0.0652, 0.2526], ["O", 0.237, 0.5118, 0.1275], ["O", 0.7155, 0.2986, 0.2003], ["O", 0.2108, 0.259, 0.1738], ["O", 0.5698, 0.5545, 0.7785], ["Sc", 0.6041, 0.1644, 0.5858], ["O", 0.8701, 0.0341, 0.0033], ["O", 0.0826, 0.5521, 0.7795], ["O", 0.5787, 0.8568, 0.8514], ["O", 0.0054, 0.489, 0.0021], ["O", 0.5473, 0.4769, 0.5184], ["Sc", 0.6345, 0.3736, 0.7771], ["Sc", 0.3017, 0.3375, 0.0303], ["Sc", 0.6993, 0.578, 0.9294], ["Sc", 0.7139, 0.9859, 0.0889], ["O", 0.2569, 0.6919, 0.6061], ["O", 0.2378, 0.2143, 0.6672], ["Sc", 0.8407, 0.3456, 0.5734], ["Sc", 0.9208, 0.6613, 0.7293], ["O", 0.0246, 0.5815, 0.2539], ["Sc", 0.388, 0.7578, 0.4664], ["O", 0.9711, 0.911, 0.4699], ["Sc", 0.1808, 0.5779, 0.9403], ["O", 0.0922, 0.9981, 0.944], ["O", 0.7705, 0.7355, 0.6447], ["O", 0.7106, 0.2567, 0.4477], ["Sc", 0.1459, 0.9913, 0.3517], ["Sc", 0.4189, 0.9192, 0.184], ["O", 0.3148, 0.4634, 0.8867], ["Sc", 0.9449, 0.6556, 0.0774], ["O", 0.687, 0.3862, 0.9531], ["O", 0.7392, 0.2382, 0.7016], ["O", 0.4747, 0.115, 0.4519], ["O", 0.5156, 0.0224, 0.6759], ["O", 0.2615, 0.8953, 0.4804], ["O", 0.5852, 0.573, 0.2821], ["Sc", 0.3696, 0.457, 0.4582], ["O", 0.8541, 0.695, 0.9006], ["O", 0.3162, 0.4636, 0.6409], ["O", 0.7936, 0.4835, 0.7208], ["Sc", 0.909, 0.8927, 0.2857], ["Sc", 0.1124, 0.2481, 0.53], ["Lu", 0.4711, 0.0407, 0.8665], ["O", 0.329, 0.6133, 0.357], ["O", 0.5178, 0.0961, 0.1982], ["O", 0.966, 0.1754, 0.7489], ["Sc", 0.4767, 0.7695, 0.9744], ["O", 0.9075, 0.262, 0.9719], ["O", 0.9634, 0.3103, 0.2185], ["Sc", 0.1112, 0.8316, 0.5887]]}, "structure_after_r2scan": {"lattice_angstrom": [[10.768, -0.141, -0.23], [-0.141, 10.954, 0.141], [-0.23, 0.141, 10.864]], "sites_fractional": [["O", 0.507, 0.723, 0.6076], ["Sc", 0.5733, 0.2505, 0.0705], ["O", 0.6475, 0.1113, 0.9639], ["O", 0.2689, 0.0187, 0.2273], ["O", 0.0085, 0.6573, 0.5512], ["O", 0.4867, 0.8782, 0.3643], ["Sc", 0.6024, 0.0213, 0.3722], ["Sc", 0.8481, 0.1888, 0.3084], ["Sc", 0.3587, 0.1829, 0.2964], ["Sc", 0.4341, 0.5558, 0.1828], ["Sc", 0.192, 0.6954, 0.2137], ["Sc", 0.1427, 0.5334, 0.6005], ["Sc", 0.6324, 0.3975, 0.3537], ["O", 0.4153, 0.2258, 0.9396], ["O", 0.3613, 0.7403, 0.1496], ["O", 0.0977, 0.0261, 0.6227], ["Sc", 0.6548, 0.8831, 0.6882], ["O", 0.1653, 0.2696, 0.896], ["O", 0.8052, 0.732, 0.3394], ["Sc", 0.9275, 0.8801, 0.9064], ["O", 0.1764, 0.4114, 0.4307], ["O", 0.434, 0.3553, 0.3382], ["Sc", 0.813, 0.1355, 0.8585], ["Lu", 0.0046, 0.3658, 0.8278], ["O", 0.9349, 0.1934, 0.4816], ["O", 0.5893, 0.8518, 0.1324], ["O", 0.5589, 0.6263, 0.0448], ["O", 0.0411, 0.8114, 0.7694], ["O", 0.8115, 0.4667, 0.4257], ["Sc", 0.3885, 0.6223, 0.7362], ["Sc", 0.9064, 0.0356, 0.596], ["Sc", 0.6852, 0.6968, 0.196], ["O", 0.7581, 0.0206, 0.2644], ["Sc", 0.8481, 0.383, 0.0848], ["O", 0.2869, 0.9903, 0.778], ["O", 0.3776, 0.9358, 0.9989], ["O", 0.113, 0.7339, 0.027], ["O", 0.708, 0.008, 0.5389], ["Sc", 0.1254, 0.4094, 0.2443], ["O", 0.4694, 0.3893, 0.1107], ["Sc", 0.3406, 0.3265, 0.7731], ["O", 0.2211, 0.1496, 0.4226], ["Sc", 0.6505, 0.6028, 0.6059], ["Sc", 0.9218, 0.608, 0.3908], ["O", 0.0843, 0.8185, 0.2819], ["Sc", 0.1358, 0.1082, 0.7882], ["O", 0.8424, 0.8159, 0.1101], ["Lu", 0.0507, 0.1441, 0.0791], ["O", 0.3206, 0.7157, 0.8771], ["O", 0.0207, 0.3833, 0.619], ["Lu", 0.3249, 0.0561, 0.5849], ["O", 0.82, 0.9666, 0.7668], ["O", 0.4986, 0.2645, 0.7108], ["Sc", 0.2193, 0.8705, 0.9074], ["O", 0.7857, 0.5592, 0.1116], ["O", 0.9946, 0.0619, 0.2498], ["O", 0.2416, 0.5125, 0.1248], ["O", 0.7188, 0.2959, 0.1966], ["O", 0.2125, 0.2613, 0.1682], ["O", 0.5728, 0.5557, 0.7773], ["Sc", 0.6007, 0.1647, 0.5881], ["O", 0.8752, 0.0262, 0.0008], ["O", 0.0844, 0.5504, 0.7775], ["O", 0.5848, 0.8627, 0.8625], ["O", 0.0018, 0.4888, 0.9987], ["O", 0.5698, 0.4523, 0.5288], ["Sc", 0.6395, 0.3787, 0.7632], ["Sc", 0.3062, 0.3438, 0.0295], ["Sc", 0.6895, 0.5772, 0.9366], ["Sc", 0.7183, 0.9752, 0.0848], ["O", 0.2528, 0.6952, 0.6135], ["O", 0.2394, 0.2183, 0.6634], ["Sc", 0.8404, 0.3422, 0.5631], ["Sc", 0.917, 0.6561, 0.7277], ["O", 0.0329, 0.577, 0.2461], ["Sc", 0.38, 0.7649, 0.4718], ["O", 0.9677, 0.9127, 0.4705], ["Sc", 0.1818, 0.5823, 0.9408], ["O", 0.0961, 0.0001, 0.9432], ["O", 0.767, 0.7396, 0.6476], ["O", 0.7028, 0.2407, 0.4395], ["Sc", 0.1437, 0.9905, 0.3497], ["Sc", 0.4148, 0.9253, 0.1874], ["O", 0.3203, 0.4737, 0.8845], ["Sc", 0.9434, 0.6518, 0.0734], ["O", 0.6909, 0.3888, 0.9436], ["O", 0.7412, 0.2426, 0.6994], ["O", 0.4677, 0.1214, 0.4535], ["O", 0.5151, 0.018, 0.6765], ["O", 0.2544, 0.8995, 0.4868], ["O", 0.5858, 0.5722, 0.2919], ["Sc", 0.3797, 0.4611, 0.4627], ["O", 0.8511, 0.6907, 0.8994], ["O", 0.324, 0.4688, 0.6419], ["O", 0.7988, 0.4879, 0.7008], ["Sc", 0.9051, 0.8867, 0.2918], ["Sc", 0.1131, 0.2519, 0.5236], ["Lu", 0.4725, 0.0489, 0.8642], ["O", 0.33, 0.6176, 0.3645], ["O", 0.5097, 0.1055, 0.2041], ["O", 0.9645, 0.1723, 0.749], ["Sc", 0.4774, 0.7791, 0.9842], ["O", 0.9105, 0.2576, 0.97], ["O", 0.9686, 0.3066, 0.2158], ["Sc", 0.1059, 0.8318, 0.5916]]}, "run_times": ["r²SCAN and HSE06 on the channel in our DFT code, 2 runs (3 to 12 atoms): 22 to 28 s each on 16 vCPUs (AMD EPYC, Intel Xeon).", "melt and quench of the film with PET-MAD, 16 runs (132 atoms): 1,989 to 4,510 s each on 4 vCPUs (AMD EPYC).", "relaxation of the sheet on the film with PET-MAD and D3, 16 runs (168 atoms): 335 to 875 s each on 4 vCPUs (AMD EPYC, Intel Xeon).", "r²SCAN+rVV10 relaxation of the stack in our DFT code, 16 runs (168 atoms): 76 to 1,269 s each on 16 vCPUs (AMD EPYC, Intel Xeon).", "melt, quench and vibrations of the glass with PET-MAD, on its energy's gradient, 6 runs (105 atoms): 2,833 to 3,141 s each on 4 vCPUs (AMD EPYC).", "r²SCAN relaxation of the glass in our DFT code, 6 runs (105 atoms): 116 to 1,113 s each on 16 vCPUs (AMD EPYC, Intel Xeon).", "levels of the glass in our DFT code, once with HSE06 and twice with dielectric-dependent PBE0, 6 runs (105 atoms): 228 to 482 s each on 16 vCPUs (AMD EPYC, Intel Xeon)."]}